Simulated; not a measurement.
{"formula": "Rb2CmTe3O12", "space_group": "C2/m", "property": "refractive index and optical absorption", "method": {"name": "r²SCAN by independent particles, moved to HSE06's gap, without excitons, local fields, phonons or spin–orbit coupling", "program": "dft", "known_error": "We have no test on magnets, and in our tests on 54 other crystals with direct gaps over 1.2 eV, it missed the refractive index measured below the gap by 3% on average."}, "notes": ["Spin–orbit coupling, which is left out, narrows the band gap by an estimated 0.08 eV, and may move the onsets by as much.", "The onsets share the error of HSE06's gap. We have no test on such magnets, and in our tests on four magnetic dioxides of actinides HSE06 missed the measured gap by 0.3 eV on average.", "The remaining notes are on the crystal's structure and ground state.", "Nearly all the compounds of Cm from which the hull is built are copies of like elements' compounds, so a missing competing phase is likelier than usual.", "A partly filled 5f shell has several states in r²SCAN, and a calculation can end in one that is up to 0.1 eV per atom above the lowest, with another gap and another ranking of the magnetic orders. An order of the 5f electrons can distort a crystal far more here than it really does: in our tests it strained a cubic one by 3.5%.", "The ground state's moments on curium are the spins alone, without the orbital moments that spin–orbit coupling brings. The real moments on curium, and their order, may be quite different, or they may vanish.", "r²SCAN puts the filled 5f levels of curium too high and the empty ones too low, so the real gap may be much wider than r²SCAN's, as it was by 1.5 to 2 eV in our tests of three dioxides.", "r²SCAN can choose the wrong magnetic order, or give one to a crystal that really has none."], "caution": "Some of these results are doubtful; see the notes after them.", "structure": {"cell": {"a": 12.527, "b": 7.304, "c": 7.57, "beta": 123.61}, "sites": [["Rb", "4i", 0.3954, 0, 0.1498], ["Cm", "2a", 0, 0, 0], ["Te", "2c", 0, 0, 0.5], ["Te", "4f", 0.25, 0.25, 0.5], ["O", "4i", 0.0687, 0, 0.7949], ["O", "4i", 0.3107, 0, 0.5271], ["O", "8j", 0.1205, 0.1939, 0.5599], ["O", "8j", 0.1323, 0.2237, 0.2075]], "relaxed_in": "r²SCAN", "starting_structure": "a guess, made by putting other elements into another crystal's structure, with its cell estimated from like compounds, by learned potentials and a fit to DFT's volumes"}, "values": {"refractive_index_at_long_wavelengths": 1.92, "electronic_permittivity": 3.69, "refractive_index_at_589_nm": 2.06, "refractive_index_at_589_nm_by_polarisation": {"along b": 1.91, "perpendicular to the bc plane": 2.01, "along c": 2.24}, "birefringence_at_long_wavelengths": 0.145, "birefringence_at_589_nm": 0.331, "abbe_number": null, "onset_of_direct_absorption_at_1_per_μm_eV": 1.69, "onset_above_band_gap_eV": 0.02, "onset_of_direct_absorption_at_10_per_μm_eV": 2.62, "direct_absorption_at_589_nm_per_μm": 0.98, "efficiency_of_an_ideal_solar_cell_0.5_μm_thick_by_direct_absorption_percent": 20.7}, "ground_state": {"method": "r²SCAN", "program": "dft", "energy_above_hull_meV_per_atom": 0, "magnetic_order": "antiferromagnetic"}, "notes_on_the_results": {"notes": ["Every transition is moved up by 1.29 eV, which makes the least direct gap 1.68 eV, as in HSE06. That is also its band gap, to within 0.02 eV.", "The transition across r²SCAN's least direct gap is forbidden or nearly so: its Kane energy 2|p|²/m is under 0.01 eV. No transition at that point up to 3.0 eV higher has a mean Kane energy of 1 eV.", "Some polarisation reaches 1 per μm at 1.68 eV, but from 1.86 to 2.05 eV none does, and only at 2.28 eV do they all. The first polarisation lies along b and the last nearly perpendicular to the bc plane, 90° apart. In between, the strongest absorption falls back to 0.00 per μm, at 1.95 eV.", "Up to 9 eV, the mean ε₂, smoothed by 0.1 eV, has peaks of 1.3 at 2.7 eV, 1.0 at 3.2 eV and 1.7 at 6.2 eV.", "Light of 589 nm lies above the direct gap, so the index there is the real part of a complex one, which we haven't tested and which can change fast with the wavelength. The mean index rises by 0.2909 from 656 to 486 nm, for an Abbe number of 3.6, which doesn't count, since the crystal absorbs at or near those wavelengths.", "Sunlight (AM1.5G) offers 23.4 mA/cm² above the band gap of 1.67 eV, of which a film 500 nm thick on a mirror, with no reflection at its front, absorbs 16.6. With only the radiative loss of a perfect absorber with that gap, a film's efficiency would be 20.7%. That is as uncertain as the absorption near the edge.", "The shift exceeds the gap that it corrects, so the strength of the absorption near the edge is uncertain. Where that absorption is strong, the index is uncertain too, even at long wavelengths. In a magnet one shift for all transitions is crude, and those within an ion's own shell, which colour many such crystals, are missing. If p, d or f levels of Cm and Te form a band edge, spin–orbit coupling mixes them, which can brighten a weak or forbidden transition, though not one that parity forbids, and can shrink the spread between polarisations. r²SCAN misplaces the f levels of Cm, so the transitions from or to them are unreliable.", "A weaker band lies below the main absorption, and the onset at 1 per μm may be either's.", "The remaining notes are on the crystal's structure and ground state.", "The crystal's relaxation began in space group R-3m with 18 atoms in the primitive cell, and didn't keep that symmetry.", "The ground state's band edges weren't searched for again with spin–orbit coupling, so its gap with that may be too wide."]}, "run_times": {"this_property": ["HSE06 single point with band energies, 2 runs (36 atoms, 18 k-points, bands at 8 k-points, spin-polarised): 12 to 16 min each on 32 vCPUs (Intel Xeon).", "PBEsol+U single point, 2 runs (36 atoms, 4 k-points, spin-polarised): 27 to 43 s each on 4 vCPUs (Intel Xeon).", "PBEsol+U search for the lowest filling of the orbitals (36 atoms, 4 k-points, spin-polarised, light settings): 30 s on 4 vCPUs (Intel Xeon).", "r²SCAN single point with independent-particle optics, 2 runs (36 atoms, 72 k-points, spin-polarised): 31 s (1 k-point for the optics, 66 empty bands) and 27 min (142 empty bands, k·p interpolation between the k-points) on 16 vCPUs (AMD EPYC).", "Together these used 23 vCPU-hours."]}}